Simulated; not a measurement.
{"formula": "Ti3Zn2Sn", "space_group": "Cmmm", "property": "a calculation that gave no result", "of": {"calculation": "the spins' linear response", "settings": {"transition": "Néel", "functional": "r2SCAN"}}, "method": {"name": "the spins' linear response, for the crystal as relaxed in r²SCAN", "program": "dft"}, "notes": ["The remaining notes are on the crystal's structure and ground state.", "r²SCAN can give a metal moments that are too large, or that the real one lacks, and can choose the wrong order."], "structure": {"cell": {"a": 4.018, "b": 12.047, "c": 4.154}, "sites": [["Ti", "2a", 0, 0, 0], ["Ti", "4i", 0, 0.3281, 0], ["Zn", "4j", 0, 0.1744, 0.5], ["Sn", "2c", 0.5, 0, 0.5]], "relaxed_in": "r²SCAN", "starting_structure": "a calculated one from the Alexandria database"}, "ground_state": {"method": "r²SCAN", "program": "dft", "energy_above_hull_meV_per_atom": 40, "magnetic_order": "antiferromagnetic"}, "notes_on_the_results": {"notes": ["The calculation in r²SCAN gave no ordering temperature. In this calculation the order doesn't hold, since some of its spins turn over or die, so there are no values."]}, "run_times": {"this_calculation": ["r²SCAN single point (12 atoms, 80 k-points, spin-polarised, light settings): 13 s on 4 vCPUs (AMD EPYC)."]}}